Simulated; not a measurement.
{"formula": "NbC", "space_group": "Fm-3m", "property": "the elastic constants, and the bulk, shear and Young's moduli", "method": {"name": "small strains, starting from the crystal as relaxed in PBE", "program": "our DFT code", "run_in": "PBE", "as_run": ["Our DFT code strained the relaxed crystal, in PBE."], "in_general": "The cell is strained slightly along each independent direction, its atoms are relaxed, and the elastic constants are read from the stresses, in the ground state's own method and magnetic order. The moduli are Hill's means for a dense polycrystal at 0 K. They say how a perfect crystal gives at first, and nothing of when it yields or breaks. Our DFT code, VASP or ABINIT gives the forces and stresses, and our own scripts fit the constants to them. Outside our DFT code they also relax the atoms, and they correct VASP's stress for its cutoff."}, "notes": ["Our DFT code strained the relaxed crystal, in PBE."], "structure": {"cell": {"a": 4.485}, "sites": [["Nb", "4a", 0, 0, 0], ["C", "4b", 0.5, 0.5, 0.5]], "relaxed_in": "PBE", "starting_structure": "a measured one from the Crystallography Open Database"}, "values": {"bulk_modulus_in_GPa": 302, "shear_modulus_in_GPa": 205, "Young's_modulus_in_GPa": 502}, "notes_on_the_results": {"notes": ["Elastic constants in GPa (atoms relaxed under strains of about 2%): C₁₁ = 662, C₁₂ = 122, C₄₄ = 170.", "A polycrystal, by Hill's mean: bulk modulus 302 GPa, shear modulus 205 GPa, Young's modulus 502 GPa, Poisson's ratio 0.22."]}, "run_times": {"this_calculation": ["Our DFT code, PBE relaxation in a fixed cell for the elastic constants, 2 runs (2 atoms, 26×26×26 k-mesh, 1 step): 4 to 12 s each on 16 vCPUs (Intel Xeon)."]}}